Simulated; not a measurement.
{"formula": "NaPaNpSe4", "space_group": "Imma", "property": "magnetic ground state among collinear orders", "method": {"name": "r²SCAN+rVV10", "program": "dft", "known_error": "On compounds of Ce, Yb and the actinides in our tests, it told rightly whether a magnet has a net moment or is an antiferromagnet in 29 of 41, and gave moments to 30 of 43 that have no magnetic order."}, "notes": ["The moments are spins alone, and a site's is that within a sphere whose radius is about 0.4 of its atom's shortest bond.", "A label such as Se1 counts that element's sites, in the structure's order.", "The values with spin–orbit coupling rest on a further run, with no atom moved and the spins started along c. All the others leave it out. A small change in an actinide's spin doesn't show that the coupling matters little.", "Few compounds of Pa have been made, so a missing competing phase is likelier than usual.", "A partly filled 5f shell has several states in r²SCAN, and a calculation can end in one that is up to 0.1 eV per atom above the lowest, with another gap and another ranking of the magnetic orders.", "The moments on protactinium and neptunium are the spins alone, without the orbital moment, which opposes the spin and is usually as large or larger. The real moments on protactinium and neptunium, and their order, may be quite different, or they may vanish.", "r²SCAN puts the filled 5f levels of protactinium and neptunium too high and the empty ones too low, so the real gap may be much wider than r²SCAN's.", "The ground state's two gaps alone don't show whether spin–orbit coupling has inverted the bands.", "With spin–orbit coupling a gap in r²SCAN+rVV10 is usually too narrow, unless the bands are inverted, so it needn't be nearer the real one than the gap without."], "caution": "Some of these results are doubtful; see the notes after them.", "structure": {"cell": {"a": 8.574, "b": 8.599, "c": 12.079}, "sites": [["Na", "4e", 0, 0.25, 0.6217], ["Pa", "4c", 0.25, 0.25, 0.25], ["Np", "4a", 0, 0, 0], ["Se", "8h", 0, 0.0249, 0.2439], ["Se", "8i", 0.2312, 0.25, 0.0145]], "relaxed_in": "r²SCAN+rVV10", "starting_structure": "a calculated one from the Alexandria database"}, "values": {"magnetic_order": "ferromagnetic", "kind_of_order_is_decided_in_this_method": true, "net_moment_μB_per_formula_unit": 5.0, "magnetisation_T": 0.26, "site_moments_μB": {"Pa": 1.01, "Np": 3.71, "Se1": -0.04, "Se2": -0.05}, "with_spin_orbit": {"sizes_of_spin_moments_μB": {"Pa": 0.92, "Np": 3.57}, "net_spin_moment_μB_per_formula_unit": 4.81}, "without_it_on_the_same_k_points": {"sizes_of_spin_moments_μB": {"Pa": 1.01, "Np": 3.71}, "net_spin_moment_μB_per_formula_unit": 5.0}, "list_of_orders": [{"order": "parallel spins", "energy_meV_per_magnetic_atom": 0}, {"order": "spins opposed in 1/4 of the Np–Pa pairs at 4.28 Å, half of the Pa–Pa pairs at 4.29 Å and none of the Np–Np pairs at 4.30 Å", "energy_meV_per_magnetic_atom": 3.0}, {"order": "spins opposed in 1/4 of the Np–Pa pairs at 4.28 Å, half of the Pa–Pa pairs at 4.29 Å and half of the Np–Np pairs at 4.30 Å", "energy_meV_per_magnetic_atom": 3.7}, {"order": "Np opposed to Pa (spins opposed in all of the Np–Pa pairs at 4.28 Å, none of the Pa–Pa pairs at 4.29 Å and none of the Np–Np pairs at 4.30 Å)", "energy_meV_per_magnetic_atom": 12.4}]}, "ground_state": {"method": "r²SCAN+rVV10", "program": "dft", "energy_above_hull_meV_per_atom": 79}, "notes_on_the_results": {"notes": ["By their coarse meshes of k-points, the list's energies can be several meV off.", "This is the lowest state found from 12 collinear starts. The list's distances and energies, per Pa or Np atom, are from rougher runs with fewer k-points, on the structure relaxed from parallel spins. With the full k-points, and relaxed only where that promised a gain, the best other state lies 2.9 meV per Pa or Np atom higher. The list leaves out further states, from +4.0 up."]}}